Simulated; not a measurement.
{"formula": "CaAg2O4", "space_group": "Pbcm", "property": "effective masses", "method": {"name": "r²SCAN without spin–orbit coupling or phonons, as the bare bands' conductivity masses, averaged over each edge's carriers at 300 K", "program": "The DFT code and BoltzTraP2 26.3.1"}, "notes": ["A carrier's mass is the harmonic mean over directions.", "The distance to the next band is the least at one k-point, among the states within 0.1 eV of the edge.", "Coordinates of k are in the reciprocal axes of the conventional cell.", "The remaining notes are on the crystal's structure and ground state.", "In our tests on oxides and fluorides of Cu or Ag that is beyond divalent, the gap in r²SCAN was typically 45 to 65% narrower than HSE06's, which may itself be too wide."], "caution": "Some of these results are doubtful; see the notes after them.", "values": {"electron_mass_mₑ": 0.99, "electron_masses_by_direction_mₑ": {"along c": 0.5, "along b": 1.2, "along a": 4.3}, "electron_density_of_states_mass_mₑ": 2.0, "effective_density_of_conduction_states_at_300_K_per_cm3": 6.9e+19, "conduction_bottom_at": "near k = (0.22, 0, 0)", "distance_to_the_next_conduction_band_eV": 0.29, "hole_mass_mₑ": 3.9, "hole_masses_by_direction_mₑ": {"along a": 2.2, "along c": 6.0, "along b": 7.5}, "hole_density_of_states_mass_mₑ": 4.2, "effective_density_of_valence_states_at_300_K_per_cm3": 2.2e+20, "valence_top_at": "Γ", "distance_to_the_next_valence_band_eV": 0.0}, "structure": {"cell": {"a": 3.419, "b": 10.872, "c": 9.808}, "sites": [["Ag", "8e", 0.1497, 0.1139, 0.0697], ["Ca", "4d", 0.3802, 0.8505, 0.25], ["O", "4c", 0.4857, 0.25, 0], ["O", "4d", 0.123, 0.2001, 0.25], ["O", "8e", 0.1366, 0.0432, 0.6181]], "relaxed_in": "r²SCAN", "starting_structure": "a calculated one from the Materials Project"}, "ground_state": {"method": "r²SCAN", "program": "dft", "energy_above_hull_meV_per_atom": 44, "magnetic_order": "none"}, "notes_on_the_results": {"notes": ["The gap of these bands, 1.03 eV, is well under HSE06's with spin–orbit coupling, 2.21, so their edges may be other states than the real ones, or have other shapes.", "The remaining notes are on the crystal's structure and ground state.", "The crystal lies 44 meV per atom above another structure of this formula, one from the Materials Project in space group I4_1/a."], "on_the_method": {"known_error": "We have no test on bands as narrow as its holes', whose masses depend strongly on the functional, and whose real carriers often hop as small polarons."}}, "run_times": {"this_property": ["r²SCAN single point with band energies, 6 runs (28 atoms, 32 k-points): from 12 s (bands at 36 k-points) to 2.2 min (bands at 211 k-points) on 16 vCPUs, summing to 5.0 min.", "r²SCAN single point with band energies (28 atoms, 32 k-points, bands at 1 k-point): 14 s on 4 vCPUs (AMD EPYC).", "BoltzTraP2, band interpolation and Boltzmann transport (28 atoms, 12 bands, 532 irreducible k-points): 18 s on 4 vCPUs (Intel Xeon).", "Together these used 82 vCPU-minutes."]}}